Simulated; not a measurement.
{"material": "amorphous Al₀.₈Y₀.₂O₁.₅ on GaN", "family": "amorphous insulators on GaN and silicon carbide", "design": {"channel": "GaN", "host": "Al", "guest": "Y", "share": 0.2, "nitrogen": 0}, "what": "one periodic stack of amorphous Al₀.₈Y₀.₂O₁.₅ and GaN(0001), with two interfaces", "formula": "Al40Ga120Y10H18N120O84", "method": "Quenched from the melt with the learned potential PET-MAD, and partly relaxed in r²SCAN with the channel's inner planes held. The barriers use this stack's line-up, HSE06 edges for the channel, and dielectric-dependent PBE0 edges for the vibrating glass. The channel is two mirrored halves, whose backs are capped with hydrogen and face each other across a gap.", "check_against_measurements": {"summary": "Barriers for holes were compared with 18 photoemission values from three groups, mostly of simple oxides on GaN. A change of insulator within one group's values was 0.63 eV off, against 1.03 eV for predicting no change, but among the metal oxides alone it was hardly better than predicting no change. Barriers for electrons failed the same check (1.6 eV off, no better than no change), and oxynitrides, the interface's own dipole and the other properties are unchecked.", "properties": {"barrier for holes": {"bar": "missed, with an error in a change of 0.63 eV, where 0.5 was allowed and predicting no change gives 1.03", "least_change_taken_as_resolved": "0.65 eV"}}, "failed": {"barrier for electrons": "an error in a change of 1.63 eV, against a bar of 0.50 and 1.60 for predicting no change"}}, "known_limit": "Against 12 measured cases on GaN and SiC, ten of this method's conduction edges were within about 0.8 eV, as often high as low. MgO's was about 3 eV too low, and that of an oxide of Al and Ti 1.5 eV too high. So a change in the barrier for electrons between insulators was no better than predicting none.", "caveats": ["By our own rule, a cell is partly crystallised if its cations' strongest Bragg peak is over half a perfect crystal's. Glassy ones have 0.15 to 0.4 of it, and some lie between.", "The hybrid's gaps of these glasses can miss those of real films by about 2 eV either way. Silica's is 9.9 eV against a measured 8.9 (Afanas'ev and Stesmans, 2000), and MgO's barriers on GaN are 2.3 eV for holes and 0.1 for electrons, against a measured 1.2 and 2.8 (Supardan and colleagues, 2019)."], "against_photoemission": "This very pair wasn't compared. In the check's Al₂O₃ on GaN, the insulator's conduction edge over the channel's valence edge is 0.13 eV above the median of 3 series of measurements (whose values span 0.8 eV), and the barrier for holes is within 0.1 eV of the median of 2 series of measurements (whose values span 0.8 eV). This design may miss by another amount.", "quench_ps": 13.8, "partly_crystallised": false, "strongest_bragg_peak_of_the_cations": 0.173, "barriers_ev": {"electrons": 2.408, "holes": 1.331}, "r2scan_gap_at_one_k_point_ev": 1.886, "largest_force_left_ev_angstrom": 0.034, "structure_from_learned_potential": {"lattice_angstrom": [[9.567, 5.524, 0.0], [-9.567, 5.524, 0.0], [0.0, 0.0, 46.031]], "sites_fractional": [["Ga", 0.9954, 0.4994, 0.6051], ["Ga", 0.1673, 0.8392, 0.6094], ["Ga", 0.0037, 0.0047, 0.6066], ["Ga", 0.1668, 0.337, 0.608], ["Ga", 0.3324, 0.6686, 0.6097], ["Ga", 0.3345, 0.1701, 0.6079], ["Ga", 0.5072, 0.502, 0.6139], ["Ga", 0.6724, 0.8379, 0.6099], ["Ga", 0.5003, 0.9972, 0.614], ["Ga", 0.6699, 0.3371, 0.6079], ["Ga", 0.8374, 0.6707, 0.6065], ["Ga", 0.834, 0.169, 0.6092], ["N", 0.1666, 0.6703, 0.5955], ["N", 0.3398, 0.0027, 0.5967], ["N", 0.1684, 0.1715, 0.5939], ["N", 0.3405, 0.5038, 0.5976], ["N", 0.5029, 0.8353, 0.5975], ["N", 0.5028, 0.3391, 0.5962], ["N", 0.6664, 0.6682, 0.5968], ["N", 0.834, 0.0023, 0.5949], ["N", 0.6632, 0.1643, 0.5969], ["N", 0.8312, 0.503, 0.5928], ["N", 0.0018, 0.838, 0.594], ["N", 0.9992, 0.3325, 0.5941], ["Ga", 0.1672, 0.6679, 0.5529], ["Ga", 0.3351, 0.0003, 0.5537], ["Ga", 0.167, 0.1673, 0.5522], ["Ga", 0.3354, 0.5007, 0.554], ["Ga", 0.5007, 0.8345, 0.5539], ["Ga", 0.5005, 0.3351, 0.5534], ["Ga", 0.6655, 0.6662, 0.5536], ["Ga", 0.8331, 0.0001, 0.5527], ["Ga", 0.6654, 0.1654, 0.5537], ["Ga", 0.8326, 0.5001, 0.5515], ["Ga", 0.0007, 0.834, 0.5521], ["Ga", 0.9997, 0.3322, 0.5522], ["N", 0.0, 0.5, 0.5392], ["N", 0.1667, 0.8333, 0.5392], ["N", 0.0, 0.0, 0.5392], ["N", 0.1667, 0.3333, 0.5392], ["N", 0.3333, 0.6667, 0.5392], ["N", 0.3333, 0.1667, 0.5392], ["N", 0.5, 0.5, 0.5392], ["N", 0.6667, 0.8333, 0.5392], ["N", 0.5, 0.0, 0.5392], ["N", 0.6667, 0.3333, 0.5392], ["N", 0.8333, 0.6667, 0.5392], ["N", 0.8333, 0.1667, 0.5392], ["Ga", 0.0, 0.5, 0.4967], ["Ga", 0.1667, 0.8333, 0.4967], ["Ga", 0.0, 0.0, 0.4967], ["Ga", 0.1667, 0.3333, 0.4967], ["Ga", 0.3333, 0.6667, 0.4967], ["Ga", 0.3333, 0.1667, 0.4967], ["Ga", 0.5, 0.5, 0.4967], ["Ga", 0.6667, 0.8333, 0.4967], ["Ga", 0.5, 0.0, 0.4967], ["Ga", 0.6667, 0.3333, 0.4967], ["Ga", 0.8333, 0.6667, 0.4967], ["Ga", 0.8333, 0.1667, 0.4967], ["N", 0.1667, 0.6667, 0.4828], ["N", 0.3333, 1.0, 0.4828], ["N", 0.1667, 0.1667, 0.4828], ["N", 0.3333, 0.5, 0.4828], ["N", 0.5, 0.8333, 0.4828], ["N", 0.5, 0.3333, 0.4828], ["N", 0.6667, 0.6667, 0.4828], ["N", 0.8333, 1.0, 0.4828], ["N", 0.6667, 0.1667, 0.4828], ["N", 0.8333, 0.5, 0.4828], ["N", 0.0, 0.8333, 0.4828], ["N", 1.0, 0.3333, 0.4828], ["Ga", 0.1667, 0.6667, 0.4403], ["Ga", 0.3333, 1.0, 0.4403], ["Ga", 0.1667, 0.1667, 0.4403], ["Ga", 0.3333, 0.5, 0.4403], ["Ga", 0.5, 0.8333, 0.4403], ["Ga", 0.5, 0.3333, 0.4403], ["Ga", 0.6667, 0.6667, 0.4403], ["Ga", 0.8333, 1.0, 0.4403], ["Ga", 0.6667, 0.1667, 0.4403], ["Ga", 0.8333, 0.5, 0.4403], ["Ga", 0.0, 0.8333, 0.4403], ["Ga", 1.0, 0.3333, 0.4403], ["N", 0.0, 0.5, 0.4264], ["N", 0.1667, 0.8333, 0.4264], ["N", 0.0, 0.0, 0.4264], ["N", 0.1667, 0.3333, 0.4264], ["N", 0.3333, 0.6667, 0.4264], ["N", 0.3333, 0.1667, 0.4264], ["N", 0.5, 0.5, 0.4264], ["N", 0.6667, 0.8333, 0.4264], ["N", 0.5, 0.0, 0.4264], ["N", 0.6667, 0.3333, 0.4264], ["N", 0.8333, 0.6667, 0.4264], ["N", 0.8333, 0.1667, 0.4264], ["Ga", 0.0, 0.5, 0.3838], ["Ga", 0.1667, 0.8333, 0.3838], ["Ga", 0.0, 0.0, 0.3838], ["Ga", 0.1667, 0.3333, 0.3838], ["Ga", 0.3333, 0.6667, 0.3838], ["Ga", 0.3333, 0.1667, 0.3838], ["Ga", 0.5, 0.5, 0.3838], ["Ga", 0.6667, 0.8333, 0.3838], ["Ga", 0.5, 0.0, 0.3838], ["Ga", 0.6667, 0.3333, 0.3838], ["Ga", 0.8333, 0.6667, 0.3838], ["Ga", 0.8333, 0.1667, 0.3838], ["N", 0.1667, 0.6667, 0.3699], ["N", 0.3333, 1.0, 0.3699], ["N", 0.1667, 0.1667, 0.3699], ["N", 0.3333, 0.5, 0.3699], ["N", 0.5, 0.8333, 0.3699], ["N", 0.5, 0.3333, 0.3699], ["N", 0.6667, 0.6667, 0.3699], ["N", 0.8333, 1.0, 0.3699], ["N", 0.6667, 0.1667, 0.3699], ["N", 0.8333, 0.5, 0.3699], ["N", 0.0, 0.8333, 0.3699], ["N", 1.0, 0.3333, 0.3699], ["H", 0.3333, 1.0, 0.3478], ["H", 0.1667, 0.1667, 0.3478], ["H", 0.3333, 0.5, 0.3478], ["H", 0.5, 0.8333, 0.3478], ["H", 0.6667, 0.6667, 0.3478], ["H", 0.6667, 0.1667, 0.3478], ["H", 0.8333, 0.5, 0.3478], ["H", 0.0, 0.8333, 0.3478], ["H", 1.0, 0.3333, 0.3478], ["Ga", 0.9977, 0.4961, 0.0008], ["Ga", 0.1672, 0.8427, 0.0009], ["Ga", 0.9986, 0.0021, 0.9995], ["Ga", 0.1641, 0.3326, 0.9984], ["Ga", 0.3292, 0.6691, 0.9968], ["Ga", 0.3379, 0.1796, 0.9994], ["Ga", 0.5093, 0.5098, 0.9989], ["Ga", 0.6702, 0.8333, 0.0007], ["Ga", 0.502, 0.0041, 0.0012], ["Ga", 0.6693, 0.3368, 0.9988], ["Ga", 0.8387, 0.6666, 0.0025], ["Ga", 0.8321, 0.1642, 0.0008], ["N", 0.1634, 0.6698, 0.013], ["N", 0.3364, 0.0092, 0.0141], ["N", 0.1657, 0.1682, 0.0134], ["N", 0.3347, 0.5032, 0.0108], ["N", 0.4998, 0.8329, 0.0129], ["N", 0.5071, 0.3418, 0.0141], ["N", 0.6715, 0.6695, 0.0153], ["N", 0.8346, 0.0015, 0.0147], ["N", 0.6687, 0.1707, 0.0135], ["N", 0.8333, 0.4972, 0.015], ["N", 0.0017, 0.839, 0.0145], ["N", 0.9999, 0.3314, 0.0146], ["Ga", 0.1664, 0.667, 0.0559], ["Ga", 0.3339, 0.0018, 0.0564], ["Ga", 0.1666, 0.1669, 0.0559], ["Ga", 0.3336, 0.5005, 0.055], ["Ga", 0.4997, 0.8326, 0.0558], ["Ga", 0.5015, 0.3347, 0.0561], ["Ga", 0.6668, 0.6666, 0.0569], ["Ga", 0.8338, 0.0001, 0.0567], ["Ga", 0.6673, 0.1679, 0.0563], ["Ga", 0.8329, 0.4988, 0.0568], ["Ga", 0.0005, 0.8346, 0.0568], ["Ga", 0.0003, 0.3329, 0.0565], ["N", 0.0, 0.5, 0.0703], ["N", 0.1667, 0.8333, 0.0703], ["N", 0.0, 0.0, 0.0703], ["N", 0.1667, 0.3333, 0.0703], ["N", 0.3333, 0.6667, 0.0703], ["N", 0.3333, 0.1667, 0.0703], ["N", 0.5, 0.5, 0.0703], ["N", 0.6667, 0.8333, 0.0703], ["N", 0.5, 0.0, 0.0703], ["N", 0.6667, 0.3333, 0.0703], ["N", 0.8333, 0.6667, 0.0703], ["N", 0.8333, 0.1667, 0.0703], ["Ga", 0.0, 0.5, 0.1128], ["Ga", 0.1667, 0.8333, 0.1128], ["Ga", 0.0, 0.0, 0.1128], ["Ga", 0.1667, 0.3333, 0.1128], ["Ga", 0.3333, 0.6667, 0.1128], ["Ga", 0.3333, 0.1667, 0.1128], ["Ga", 0.5, 0.5, 0.1128], ["Ga", 0.6667, 0.8333, 0.1128], ["Ga", 0.5, 0.0, 0.1128], ["Ga", 0.6667, 0.3333, 0.1128], ["Ga", 0.8333, 0.6667, 0.1128], ["Ga", 0.8333, 0.1667, 0.1128], ["N", 0.1667, 0.6667, 0.1268], ["N", 0.3333, 1.0, 0.1268], ["N", 0.1667, 0.1667, 0.1268], ["N", 0.3333, 0.5, 0.1268], ["N", 0.5, 0.8333, 0.1268], ["N", 0.5, 0.3333, 0.1268], ["N", 0.6667, 0.6667, 0.1268], ["N", 0.8333, 1.0, 0.1268], ["N", 0.6667, 0.1667, 0.1268], ["N", 0.8333, 0.5, 0.1268], ["N", 0.0, 0.8333, 0.1268], ["N", 1.0, 0.3333, 0.1268], ["Ga", 0.1667, 0.6667, 0.1693], ["Ga", 0.3333, 1.0, 0.1693], ["Ga", 0.1667, 0.1667, 0.1693], ["Ga", 0.3333, 0.5, 0.1693], ["Ga", 0.5, 0.8333, 0.1693], ["Ga", 0.5, 0.3333, 0.1693], ["Ga", 0.6667, 0.6667, 0.1693], ["Ga", 0.8333, 1.0, 0.1693], ["Ga", 0.6667, 0.1667, 0.1693], ["Ga", 0.8333, 0.5, 0.1693], ["Ga", 0.0, 0.8333, 0.1693], ["Ga", 1.0, 0.3333, 0.1693], ["N", 0.0, 0.5, 0.1832], ["N", 0.1667, 0.8333, 0.1832], ["N", 0.0, 0.0, 0.1832], ["N", 0.1667, 0.3333, 0.1832], ["N", 0.3333, 0.6667, 0.1832], ["N", 0.3333, 0.1667, 0.1832], ["N", 0.5, 0.5, 0.1832], ["N", 0.6667, 0.8333, 0.1832], ["N", 0.5, 0.0, 0.1832], ["N", 0.6667, 0.3333, 0.1832], ["N", 0.8333, 0.6667, 0.1832], ["N", 0.8333, 0.1667, 0.1832], ["Ga", 0.0, 0.5, 0.2257], ["Ga", 0.1667, 0.8333, 0.2257], ["Ga", 0.0, 0.0, 0.2257], ["Ga", 0.1667, 0.3333, 0.2257], ["Ga", 0.3333, 0.6667, 0.2257], ["Ga", 0.3333, 0.1667, 0.2257], ["Ga", 0.5, 0.5, 0.2257], ["Ga", 0.6667, 0.8333, 0.2257], ["Ga", 0.5, 0.0, 0.2257], ["Ga", 0.6667, 0.3333, 0.2257], ["Ga", 0.8333, 0.6667, 0.2257], ["Ga", 0.8333, 0.1667, 0.2257], ["N", 0.1667, 0.6667, 0.2396], ["N", 0.3333, 1.0, 0.2396], ["N", 0.1667, 0.1667, 0.2396], ["N", 0.3333, 0.5, 0.2396], ["N", 0.5, 0.8333, 0.2396], ["N", 0.5, 0.3333, 0.2396], ["N", 0.6667, 0.6667, 0.2396], ["N", 0.8333, 1.0, 0.2396], ["N", 0.6667, 0.1667, 0.2396], ["N", 0.8333, 0.5, 0.2396], ["N", 0.0, 0.8333, 0.2396], ["N", 1.0, 0.3333, 0.2396], ["H", 0.3333, 1.0, 0.2618], ["H", 0.1667, 0.1667, 0.2618], ["H", 0.3333, 0.5, 0.2618], ["H", 0.5, 0.8333, 0.2618], ["H", 0.6667, 0.6667, 0.2618], ["H", 0.6667, 0.1667, 0.2618], ["H", 0.8333, 0.5, 0.2618], ["H", 0.0, 0.8333, 0.2618], ["H", 1.0, 0.3333, 0.2618], ["O", 0.9829, 0.1801, 0.9157], ["Al", 0.5291, 0.5108, 0.7715], ["O", 0.5085, 0.1131, 0.8872], ["O", 0.4419, 0.4088, 0.7121], ["O", 0.7332, 0.4573, 0.6961], ["O", 0.9958, 0.9993, 0.9582], ["Al", 0.0871, 0.1235, 0.8238], ["Al", 0.9499, 0.2922, 0.9426], ["Al", 0.3411, 0.9671, 0.7572], ["O", 0.9487, 0.4378, 0.9625], ["Al", 0.3063, 0.5992, 0.7822], ["Al", 0.4299, 0.4887, 0.8967], ["Y", 0.7584, 0.7721, 0.8189], ["O", 0.8071, 0.1339, 0.6491], ["O", 0.2625, 0.4261, 0.912], ["Al", 0.0041, 0.7896, 0.6691], ["Al", 0.9257, 0.6725, 0.8947], ["Al", 0.8815, 0.3884, 0.8778], ["O", 0.5113, 0.6687, 0.8962], ["Al", 0.8442, 0.4619, 0.7245], ["Al", 0.1132, 0.7593, 0.7175], ["Al", 0.566, 0.9433, 0.7857], ["Al", 0.0443, 0.0419, 0.7189], ["O", 0.7745, 0.7335, 0.6969], ["O", 0.8343, 0.3815, 0.7577], ["Y", 0.6979, 0.2085, 0.6787], ["Al", 0.1675, 0.2556, 0.9276], ["O", 0.4888, 0.7004, 0.6934], ["O", 0.0066, 0.223, 0.8286], ["O", 0.8669, 0.6558, 0.8072], ["O", 0.1829, 0.802, 0.7525], ["O", 0.4675, 0.961, 0.8411], ["O", 0.1448, 0.1936, 0.7445], ["O", 0.5217, 0.5467, 0.8085], ["Y", 0.6303, 0.1291, 0.9254], ["O", 0.5531, 0.5243, 0.6567], ["O", 0.6587, 0.34, 0.9565], ["Al", 0.9655, 0.663, 0.8374], ["O", 0.5126, 0.2181, 0.6875], ["Al", 0.1165, 0.968, 0.9379], ["O", 0.5684, 0.5397, 0.959], ["O", 0.1523, 0.3317, 0.6485], ["O", 0.1285, 0.7103, 0.8198], ["O", 0.9292, 0.6447, 0.735], ["Al", 0.8627, 0.5079, 0.9398], ["Al", 0.8201, 0.7338, 0.7336], ["O", 0.0526, 0.4245, 0.8683], ["Y", 0.2252, 0.6147, 0.9036], ["Al", 0.0674, 0.4017, 0.8306], ["O", 0.8895, 0.1679, 0.7683], ["Y", 0.887, 0.1125, 0.8705], ["O", 0.6645, 0.1256, 0.8029], ["Al", 0.8485, 0.5159, 0.6632], ["O", 0.0681, 0.8883, 0.7021], ["O", 0.6956, 0.8906, 0.7864], ["Y", 0.3117, 0.0325, 0.6834], ["O", 0.7135, 0.8286, 0.9625], ["O", 0.1986, 0.1544, 0.6955], ["O", 0.334, 0.0316, 0.7912], ["O", 0.2448, 0.4879, 0.8149], ["O", 0.2529, 0.9785, 0.8658], ["Al", 0.6667, 0.8243, 0.8926], ["Al", 0.3767, 0.9285, 0.8771], ["O", 0.5005, 0.9687, 0.7534], ["O", 0.202, 0.121, 0.9151], ["O", 0.7718, 0.5756, 0.9159], ["O", 0.923, 0.0757, 0.6988], ["O", 0.9551, 0.4637, 0.6435], ["Al", 0.0867, 0.9397, 0.8763], ["O", 0.0449, 0.8489, 0.9095], ["O", 0.8623, 0.6702, 0.6465], ["O", 0.7395, 0.8836, 0.8576], ["Al", 0.3322, 0.8608, 0.9487], ["Y", 0.1222, 0.4996, 0.6726], ["O", 0.4897, 0.0036, 0.9612], ["Y", 0.38, 0.2095, 0.8745], ["O", 0.271, 0.2411, 0.8167], ["Al", 0.3949, 0.5445, 0.7176], ["O", 0.7063, 0.848, 0.6512], ["Al", 0.312, 0.8011, 0.828], ["O", 0.0149, 0.6417, 0.6846], ["Al", 0.6343, 0.6981, 0.6749], ["Al", 0.3239, 0.2396, 0.7354], ["O", 0.6929, 0.3613, 0.6474], ["Al", 0.8537, 0.0155, 0.6647], ["Al", 0.8711, 0.0008, 0.7741], ["O", 0.313, 0.1855, 0.6465], ["O", 0.2826, 0.8143, 0.6978], ["Al", 0.3633, 0.4308, 0.8263], ["O", 0.3896, 0.4142, 0.862], ["O", 0.2919, 0.7398, 0.8641], ["O", 0.3509, 0.8575, 0.9121], ["O", 0.9416, 0.4114, 0.8086], ["O", 0.7641, 0.225, 0.8594], ["O", 0.3543, 0.2509, 0.9624], ["O", 0.8391, 0.327, 0.9152], ["Al", 0.3989, 0.202, 0.8008], ["O", 0.9119, 0.9158, 0.7448], ["O", 0.3014, 0.6944, 0.9583], ["Al", 0.7366, 0.6852, 0.9427], ["O", 0.8801, 0.5362, 0.8647], ["O", 0.8613, 0.6543, 0.9634], ["O", 0.4373, 0.3206, 0.7686], ["O", 0.3274, 0.0815, 0.7315], ["O", 0.7976, 0.8266, 0.9154], ["O", 0.0713, 0.0748, 0.8608], ["Al", 0.1661, 0.1883, 0.6608], ["Al", 0.4055, 0.7996, 0.6762], ["O", 0.1461, 0.5274, 0.7636], ["O", 0.1973, 0.8959, 0.9606], ["Y", 0.046, 0.3299, 0.7391], ["O", 0.3979, 0.7724, 0.7976], ["O", 0.4084, 0.5633, 0.7562], ["O", 0.8152, 0.1324, 0.9596], ["O", 0.4927, 0.9717, 0.6569], ["O", 0.5097, 0.2375, 0.8318], ["O", 0.0064, 0.031, 0.6472], ["O", 0.4858, 0.3719, 0.9093], ["O", 0.2196, 0.4647, 0.7086], ["O", 0.9524, 0.7827, 0.8604], ["O", 0.9597, 0.9796, 0.8039], ["Y", 0.0089, 0.6116, 0.7791], ["Al", 0.8288, 0.981, 0.9395], ["O", 0.9114, 0.3682, 0.7031], ["Al", 0.5155, 0.368, 0.9462], ["O", 0.6858, 0.6221, 0.7557], ["Al", 0.5999, 0.143, 0.8393], ["Al", 0.8212, 0.2643, 0.7873], ["O", 0.3112, 0.6699, 0.6495], ["O", 0.155, 0.8756, 0.6476], ["Al", 0.5519, 0.3929, 0.6843], ["O", 0.0178, 0.5969, 0.9141], ["O", 0.7076, 0.9912, 0.9091], ["O", 0.1123, 0.3125, 0.9595]]}, "structure_after_r2scan": {"lattice_angstrom": [[9.567, 5.524, 0.0], [-9.567, 5.524, 0.0], [0.0, 0.0, 46.031]], "sites_fractional": [["Ga", 0.9925, 0.4951, 0.606], ["Ga", 0.1621, 0.8358, 0.611], ["Ga", 0.002, 0.0022, 0.6069], ["Ga", 0.1654, 0.334, 0.6087], ["Ga", 0.3302, 0.6648, 0.6098], ["Ga", 0.3338, 0.1682, 0.6085], ["Ga", 0.5055, 0.4995, 0.6137], ["Ga", 0.6711, 0.8349, 0.6099], ["Ga", 0.4979, 0.9919, 0.6144], ["Ga", 0.667, 0.3341, 0.6083], ["Ga", 0.8353, 0.667, 0.6065], ["Ga", 0.8323, 0.166, 0.6096], ["N", 0.1636, 0.6675, 0.5962], ["N", 0.3364, 0.9987, 0.5975], ["N", 0.1675, 0.1688, 0.5942], ["N", 0.3382, 0.5005, 0.5974], ["N", 0.5012, 0.8317, 0.5974], ["N", 0.5011, 0.3365, 0.596], ["N", 0.6649, 0.6657, 0.5966], ["N", 0.8326, 0.9999, 0.595], ["N", 0.6613, 0.1613, 0.5973], ["N", 0.8294, 0.4991, 0.5929], ["N", 0.9994, 0.8355, 0.5941], ["N", 0.998, 0.3297, 0.5944], ["Ga", 0.1665, 0.6676, 0.5534], ["Ga", 0.3345, 0.9996, 0.5542], ["Ga", 0.1669, 0.1672, 0.5525], ["Ga", 0.335, 0.5001, 0.5541], ["Ga", 0.5005, 0.8341, 0.5541], ["Ga", 0.5003, 0.3348, 0.5535], ["Ga", 0.6653, 0.666, 0.5536], ["Ga", 0.8331, 1.0, 0.5529], ["Ga", 0.6651, 0.1651, 0.554], ["Ga", 0.8325, 0.4997, 0.5517], ["Ga", 0.0006, 0.8339, 0.5524], ["Ga", 0.9997, 0.332, 0.5525], ["N", 0.0, 0.5, 0.5392], ["N", 0.1667, 0.8333, 0.5392], ["N", 0.0, 0.0, 0.5392], ["N", 0.1667, 0.3333, 0.5392], ["N", 0.3333, 0.6667, 0.5392], ["N", 0.3333, 0.1667, 0.5392], ["N", 0.5, 0.5, 0.5392], ["N", 0.6667, 0.8333, 0.5392], ["N", 0.5, 0.0, 0.5392], ["N", 0.6667, 0.3333, 0.5392], ["N", 0.8333, 0.6667, 0.5392], ["N", 0.8333, 0.1667, 0.5392], ["Ga", 0.0, 0.5, 0.4967], ["Ga", 0.1667, 0.8333, 0.4967], ["Ga", 0.0, 0.0, 0.4967], ["Ga", 0.1667, 0.3333, 0.4967], ["Ga", 0.3333, 0.6667, 0.4967], ["Ga", 0.3333, 0.1667, 0.4967], ["Ga", 0.5, 0.5, 0.4967], ["Ga", 0.6667, 0.8333, 0.4967], ["Ga", 0.5, 0.0, 0.4967], ["Ga", 0.6667, 0.3333, 0.4967], ["Ga", 0.8333, 0.6667, 0.4967], ["Ga", 0.8333, 0.1667, 0.4967], ["N", 0.1667, 0.6667, 0.4828], ["N", 0.3333, 1.0, 0.4828], ["N", 0.1667, 0.1667, 0.4828], ["N", 0.3333, 0.5, 0.4828], ["N", 0.5, 0.8333, 0.4828], ["N", 0.5, 0.3333, 0.4828], ["N", 0.6667, 0.6667, 0.4828], ["N", 0.8333, 1.0, 0.4828], ["N", 0.6667, 0.1667, 0.4828], ["N", 0.8333, 0.5, 0.4828], ["N", 0.0, 0.8333, 0.4828], ["N", 1.0, 0.3333, 0.4828], ["Ga", 0.1667, 0.6667, 0.4403], ["Ga", 0.3333, 1.0, 0.4403], ["Ga", 0.1667, 0.1667, 0.4403], ["Ga", 0.3333, 0.5, 0.4403], ["Ga", 0.5, 0.8333, 0.4403], ["Ga", 0.5, 0.3333, 0.4403], ["Ga", 0.6667, 0.6667, 0.4403], ["Ga", 0.8333, 1.0, 0.4403], ["Ga", 0.6667, 0.1667, 0.4403], ["Ga", 0.8333, 0.5, 0.4403], ["Ga", 0.0, 0.8333, 0.4403], ["Ga", 1.0, 0.3333, 0.4403], ["N", 0.0, 0.5, 0.4264], ["N", 0.1667, 0.8333, 0.4264], ["N", 0.0, 0.0, 0.4264], ["N", 0.1667, 0.3333, 0.4264], ["N", 0.3333, 0.6667, 0.4264], ["N", 0.3333, 0.1667, 0.4264], ["N", 0.5, 0.5, 0.4264], ["N", 0.6667, 0.8333, 0.4264], ["N", 0.5, 0.0, 0.4264], ["N", 0.6667, 0.3333, 0.4264], ["N", 0.8333, 0.6667, 0.4264], ["N", 0.8333, 0.1667, 0.4264], ["Ga", 0.0, 0.5, 0.3838], ["Ga", 0.1667, 0.8333, 0.3838], ["Ga", 0.0, 0.0, 0.3838], ["Ga", 0.1667, 0.3333, 0.3838], ["Ga", 0.3333, 0.6667, 0.3838], ["Ga", 0.3333, 0.1667, 0.3838], ["Ga", 0.5, 0.5, 0.3838], ["Ga", 0.6667, 0.8333, 0.3838], ["Ga", 0.5, 0.0, 0.3838], ["Ga", 0.6667, 0.3333, 0.3838], ["Ga", 0.8333, 0.6667, 0.3838], ["Ga", 0.8333, 0.1667, 0.3838], ["N", 0.1667, 0.6667, 0.3699], ["N", 0.3333, 1.0, 0.3699], ["N", 0.1667, 0.1667, 0.3699], ["N", 0.3333, 0.5, 0.3699], ["N", 0.5, 0.8333, 0.3699], ["N", 0.5, 0.3333, 0.3699], ["N", 0.6667, 0.6667, 0.3699], ["N", 0.8333, 1.0, 0.3699], ["N", 0.6667, 0.1667, 0.3699], ["N", 0.8333, 0.5, 0.3699], ["N", 0.0, 0.8333, 0.3699], ["N", 1.0, 0.3333, 0.3699], ["H", 0.3333, 1.0, 0.3478], ["H", 0.1667, 0.1667, 0.3478], ["H", 0.3333, 0.5, 0.3478], ["H", 0.5, 0.8333, 0.3478], ["H", 0.6667, 0.6667, 0.3478], ["H", 0.6667, 0.1667, 0.3478], ["H", 0.8333, 0.5, 0.3478], ["H", 0.0, 0.8333, 0.3478], ["H", 1.0, 0.3333, 0.3478], ["Ga", 0.9966, 0.4931, 0.0006], ["Ga", 0.1662, 0.8401, 0.0007], ["Ga", 0.9981, 0.9998, 0.9993], ["Ga", 0.1628, 0.3295, 0.998], ["Ga", 0.3287, 0.6674, 0.997], ["Ga", 0.3383, 0.1758, 0.9995], ["Ga", 0.5084, 0.507, 0.9989], ["Ga", 0.6694, 0.8308, 0.0007], ["Ga", 0.5014, 0.0021, 0.001], ["Ga", 0.6689, 0.3353, 0.9988], ["Ga", 0.8377, 0.6645, 0.0025], ["Ga", 0.831, 0.1615, 0.0007], ["N", 0.1622, 0.6673, 0.013], ["N", 0.3357, 0.0058, 0.0142], ["N", 0.166, 0.1662, 0.0131], ["N", 0.3336, 0.5007, 0.0106], ["N", 0.4996, 0.8314, 0.0129], ["N", 0.5067, 0.34, 0.0142], ["N", 0.6705, 0.6669, 0.0153], ["N", 0.8343, 0.9995, 0.0147], ["N", 0.668, 0.1689, 0.0134], ["N", 0.833, 0.4953, 0.0151], ["N", 0.0011, 0.837, 0.0144], ["N", 0.9993, 0.3287, 0.0145], ["Ga", 0.166, 0.6667, 0.0558], ["Ga", 0.3337, 0.0014, 0.0563], ["Ga", 0.1665, 0.1667, 0.0557], ["Ga", 0.3333, 0.5001, 0.0548], ["Ga", 0.4997, 0.8325, 0.0557], ["Ga", 0.5015, 0.3346, 0.0561], ["Ga", 0.6667, 0.6663, 0.0568], ["Ga", 0.8339, 1.0, 0.0566], ["Ga", 0.6671, 0.1677, 0.0561], ["Ga", 0.8328, 0.4986, 0.0567], ["Ga", 0.0004, 0.8344, 0.0566], ["Ga", 0.0002, 0.3326, 0.0564], ["N", 0.0, 0.5, 0.0703], ["N", 0.1667, 0.8333, 0.0703], ["N", 0.0, 0.0, 0.0703], ["N", 0.1667, 0.3333, 0.0703], ["N", 0.3333, 0.6667, 0.0703], ["N", 0.3333, 0.1667, 0.0703], ["N", 0.5, 0.5, 0.0703], ["N", 0.6667, 0.8333, 0.0703], ["N", 0.5, 0.0, 0.0703], ["N", 0.6667, 0.3333, 0.0703], ["N", 0.8333, 0.6667, 0.0703], ["N", 0.8333, 0.1667, 0.0703], ["Ga", 0.0, 0.5, 0.1128], ["Ga", 0.1667, 0.8333, 0.1128], ["Ga", 0.0, 0.0, 0.1128], ["Ga", 0.1667, 0.3333, 0.1128], ["Ga", 0.3333, 0.6667, 0.1128], ["Ga", 0.3333, 0.1667, 0.1128], ["Ga", 0.5, 0.5, 0.1128], ["Ga", 0.6667, 0.8333, 0.1128], ["Ga", 0.5, 0.0, 0.1128], ["Ga", 0.6667, 0.3333, 0.1128], ["Ga", 0.8333, 0.6667, 0.1128], ["Ga", 0.8333, 0.1667, 0.1128], ["N", 0.1667, 0.6667, 0.1268], ["N", 0.3333, 1.0, 0.1268], ["N", 0.1667, 0.1667, 0.1268], ["N", 0.3333, 0.5, 0.1268], ["N", 0.5, 0.8333, 0.1268], ["N", 0.5, 0.3333, 0.1268], ["N", 0.6667, 0.6667, 0.1268], ["N", 0.8333, 1.0, 0.1268], ["N", 0.6667, 0.1667, 0.1268], ["N", 0.8333, 0.5, 0.1268], ["N", 0.0, 0.8333, 0.1268], ["N", 1.0, 0.3333, 0.1268], ["Ga", 0.1667, 0.6667, 0.1693], ["Ga", 0.3333, 1.0, 0.1693], ["Ga", 0.1667, 0.1667, 0.1693], ["Ga", 0.3333, 0.5, 0.1693], ["Ga", 0.5, 0.8333, 0.1693], ["Ga", 0.5, 0.3333, 0.1693], ["Ga", 0.6667, 0.6667, 0.1693], ["Ga", 0.8333, 1.0, 0.1693], ["Ga", 0.6667, 0.1667, 0.1693], ["Ga", 0.8333, 0.5, 0.1693], ["Ga", 0.0, 0.8333, 0.1693], ["Ga", 1.0, 0.3333, 0.1693], ["N", 0.0, 0.5, 0.1832], ["N", 0.1667, 0.8333, 0.1832], ["N", 0.0, 0.0, 0.1832], ["N", 0.1667, 0.3333, 0.1832], ["N", 0.3333, 0.6667, 0.1832], ["N", 0.3333, 0.1667, 0.1832], ["N", 0.5, 0.5, 0.1832], ["N", 0.6667, 0.8333, 0.1832], ["N", 0.5, 0.0, 0.1832], ["N", 0.6667, 0.3333, 0.1832], ["N", 0.8333, 0.6667, 0.1832], ["N", 0.8333, 0.1667, 0.1832], ["Ga", 0.0, 0.5, 0.2257], ["Ga", 0.1667, 0.8333, 0.2257], ["Ga", 0.0, 0.0, 0.2257], ["Ga", 0.1667, 0.3333, 0.2257], ["Ga", 0.3333, 0.6667, 0.2257], ["Ga", 0.3333, 0.1667, 0.2257], ["Ga", 0.5, 0.5, 0.2257], ["Ga", 0.6667, 0.8333, 0.2257], ["Ga", 0.5, 0.0, 0.2257], ["Ga", 0.6667, 0.3333, 0.2257], ["Ga", 0.8333, 0.6667, 0.2257], ["Ga", 0.8333, 0.1667, 0.2257], ["N", 0.1667, 0.6667, 0.2396], ["N", 0.3333, 1.0, 0.2396], ["N", 0.1667, 0.1667, 0.2396], ["N", 0.3333, 0.5, 0.2396], ["N", 0.5, 0.8333, 0.2396], ["N", 0.5, 0.3333, 0.2396], ["N", 0.6667, 0.6667, 0.2396], ["N", 0.8333, 1.0, 0.2396], ["N", 0.6667, 0.1667, 0.2396], ["N", 0.8333, 0.5, 0.2396], ["N", 0.0, 0.8333, 0.2396], ["N", 1.0, 0.3333, 0.2396], ["H", 0.3333, 1.0, 0.2618], ["H", 0.1667, 0.1667, 0.2618], ["H", 0.3333, 0.5, 0.2618], ["H", 0.5, 0.8333, 0.2618], ["H", 0.6667, 0.6667, 0.2618], ["H", 0.6667, 0.1667, 0.2618], ["H", 0.8333, 0.5, 0.2618], ["H", 0.0, 0.8333, 0.2618], ["H", 1.0, 0.3333, 0.2618], ["O", 0.9755, 0.1705, 0.9155], ["Al", 0.5233, 0.4986, 0.7699], ["O", 0.5042, 0.1041, 0.8857], ["O", 0.4352, 0.393, 0.7102], ["O", 0.7255, 0.4492, 0.6962], ["O", 0.9922, 0.9927, 0.9581], ["Al", 0.0816, 0.1116, 0.8232], ["Al", 0.9442, 0.2844, 0.9423], ["Al", 0.3341, 0.9536, 0.7573], ["O", 0.9439, 0.4296, 0.9627], ["Al", 0.298, 0.5843, 0.781], ["Al", 0.4235, 0.48, 0.8959], ["Y", 0.753, 0.7617, 0.8194], ["O", 0.8045, 0.1281, 0.6493], ["O", 0.2566, 0.4189, 0.9114], ["Al", 0.9841, 0.7803, 0.6714], ["Al", 0.9221, 0.6631, 0.8949], ["Al", 0.8749, 0.3754, 0.8771], ["O", 0.5059, 0.66, 0.8968], ["Al", 0.833, 0.4509, 0.725], ["Al", 0.1087, 0.7477, 0.7176], ["Al", 0.5578, 0.929, 0.7861], ["Al", 0.0405, 0.031, 0.7191], ["O", 0.7928, 0.7362, 0.6941], ["O", 0.817, 0.3688, 0.7581], ["Y", 0.6979, 0.2019, 0.6795], ["Al", 0.1595, 0.2478, 0.9264], ["O", 0.4923, 0.6906, 0.6933], ["O", 0.0015, 0.2109, 0.8281], ["O", 0.8584, 0.6425, 0.8071], ["O", 0.1779, 0.7878, 0.7525], ["O", 0.46, 0.9473, 0.8403], ["O", 0.1414, 0.1812, 0.7445], ["O", 0.5168, 0.5345, 0.807], ["Y", 0.6246, 0.12, 0.9243], ["O", 0.5527, 0.5191, 0.656], ["O", 0.6609, 0.3395, 0.9565], ["Al", 0.9571, 0.6485, 0.8372], ["O", 0.51, 0.2027, 0.6878], ["Al", 0.1126, 0.9622, 0.9374], ["O", 0.5649, 0.533, 0.959], ["O", 0.1509, 0.3281, 0.649], ["O", 0.1204, 0.6949, 0.8199], ["O", 0.9229, 0.634, 0.7353], ["Al", 0.8553, 0.4977, 0.9399], ["Al", 0.8188, 0.725, 0.7326], ["O", 0.0453, 0.4115, 0.8676], ["Y", 0.2196, 0.6074, 0.9037], ["Al", 0.0608, 0.389, 0.8298], ["O", 0.8813, 0.156, 0.7677], ["Y", 0.8817, 0.1015, 0.8698], ["O", 0.6575, 0.1121, 0.8028], ["Al", 0.8419, 0.508, 0.6635], ["O", 0.0667, 0.8798, 0.7038], ["O", 0.6886, 0.878, 0.7868], ["Y", 0.3061, 0.0188, 0.6834], ["O", 0.7112, 0.8229, 0.9627], ["O", 0.1944, 0.1425, 0.6955], ["O", 0.3252, 0.0194, 0.7909], ["O", 0.2384, 0.4754, 0.8142], ["O", 0.2479, 0.9703, 0.8657], ["Al", 0.6614, 0.8153, 0.8927], ["Al", 0.371, 0.9188, 0.8763], ["O", 0.4922, 0.9533, 0.754], ["O", 0.1979, 0.1159, 0.915], ["O", 0.7672, 0.5679, 0.916], ["O", 0.9201, 0.0691, 0.6992], ["O", 0.9457, 0.4509, 0.6442], ["Al", 0.081, 0.9286, 0.8756], ["O", 0.0403, 0.8416, 0.9093], ["O", 0.8555, 0.6598, 0.646], ["O", 0.7345, 0.8726, 0.8577], ["Al", 0.3299, 0.8568, 0.9483], ["Y", 0.1187, 0.499, 0.6733], ["O", 0.4877, 0.9995, 0.961], ["Y", 0.3761, 0.2014, 0.8736], ["O", 0.2661, 0.2296, 0.8163], ["Al", 0.391, 0.5299, 0.7162], ["O", 0.7069, 0.8435, 0.6511], ["Al", 0.3047, 0.7848, 0.8278], ["O", 0.0052, 0.6331, 0.6849], ["Al", 0.6392, 0.6914, 0.6742], ["Al", 0.3197, 0.2263, 0.7343], ["O", 0.6819, 0.3556, 0.648], ["Al", 0.8537, 0.012, 0.6649], ["Al", 0.8624, 0.9887, 0.7739], ["O", 0.3178, 0.188, 0.6472], ["O", 0.2754, 0.7942, 0.6974], ["Al", 0.3586, 0.4199, 0.8251], ["O", 0.3852, 0.4072, 0.8611], ["O", 0.284, 0.7297, 0.8642], ["O", 0.3491, 0.8529, 0.9118], ["O", 0.9333, 0.3975, 0.8082], ["O", 0.7569, 0.2117, 0.8593], ["O", 0.3591, 0.2391, 0.9623], ["O", 0.8346, 0.3191, 0.915], ["Al", 0.3936, 0.1903, 0.8001], ["O", 0.9037, 0.9048, 0.7446], ["O", 0.2999, 0.6918, 0.9586], ["Al", 0.7329, 0.6785, 0.9426], ["O", 0.8741, 0.5246, 0.8651], ["O", 0.8566, 0.6477, 0.9635], ["O", 0.4324, 0.3081, 0.7676], ["O", 0.3227, 0.0676, 0.7312], ["O", 0.7931, 0.8193, 0.9155], ["O", 0.0643, 0.0631, 0.8603], ["Al", 0.1673, 0.1861, 0.6613], ["Al", 0.4046, 0.7883, 0.6761], ["O", 0.1365, 0.5111, 0.763], ["O", 0.1947, 0.8916, 0.9604], ["Y", 0.0411, 0.3147, 0.7383], ["O", 0.3898, 0.756, 0.7973], ["O", 0.3994, 0.5472, 0.755], ["O", 0.8115, 0.1252, 0.9597], ["O", 0.4874, 0.9588, 0.6568], ["O", 0.5044, 0.2265, 0.831], ["O", 0.0064, 0.0308, 0.6473], ["O", 0.4801, 0.3644, 0.9088], ["O", 0.2152, 0.4535, 0.7077], ["O", 0.9472, 0.7706, 0.8602], ["O", 0.9536, 0.9678, 0.8034], ["Y", 0.0017, 0.5981, 0.779], ["Al", 0.8248, 0.974, 0.9394], ["O", 0.9041, 0.3596, 0.7039], ["Al", 0.5145, 0.3626, 0.9456], ["O", 0.6732, 0.6074, 0.7513], ["Al", 0.5924, 0.1306, 0.839], ["Al", 0.8117, 0.2519, 0.7866], ["O", 0.31, 0.6597, 0.6495], ["O", 0.1394, 0.8672, 0.6491], ["Al", 0.5454, 0.3759, 0.6819], ["O", 0.014, 0.5898, 0.9148], ["O", 0.7016, 0.9816, 0.9092], ["O", 0.1081, 0.3042, 0.9591]]}, "definitions": "The barrier for holes is the channel's valence edge less the insulator's, and that for electrons is the insulator's conduction edge less the channel's. By our own rule, the glass's valence edge passes over one filled level for every 20 anions, which in oxides usually puts it 0.2 to 0.7 eV under the highest, and with nitrogen can put it further. Its conduction edge passes over up to as many empty levels that are spread over fewer than ten atoms.", "run_times": ["r²SCAN and HSE06 on the channel's crystal (4 atoms): 11 s on 16 vCPUs (Intel Xeon).", "melt, quench and vibrations of the glass with PET-MAD, 6 runs (115 atoms): 1,023 to 2,769 s each on 4 vCPUs (AMD EPYC, Intel Xeon).", "r²SCAN relaxation of the glass in the DFT code, 6 runs (115 atoms): 111 to 410 s each on 16 vCPUs (AMD EPYC, Intel Xeon).", "levels of the glass in the DFT code, once with HSE06 and twice with dielectric-dependent PBE0, 6 runs (115 atoms): 162 to 197 s each on 16 vCPUs (AMD EPYC).", "melt and quench of the insulator on the channel with PET-MAD, 10 runs (302 atoms): 783 to 1,766 s each on 16 vCPUs (AMD EPYC, Intel Xeon).", "r²SCAN relaxation of the stack in the DFT code, 10 runs (392 atoms): 323 to 1,390 s each on 16 vCPUs (AMD EPYC, Intel Xeon)."]}